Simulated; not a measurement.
{"formula": "Nb7Rh", "space_group": "R-3m", "property": "plasma frequency and Fermi velocity", "method": {"name": "r²SCAN", "program": "The DFT code and BoltzTraP2 26.3.1", "known_error": "In our tests on 28 metals, its plasma frequencies missed the measured ones by 13% in the median and were mostly too high, most of all in the magnets Fe and FeSn, at 1.7 and 2.6 times the measured."}, "notes": ["BoltzTraP2 interpolated the bands from 226 irreducible k-points. The sums over the Fermi surface are at 300 K, without spin–orbit coupling. The plasma frequency is Drude's, unscreened. All electrons are taken to have one mean free path λ, which isn't calculated. Correlations that make electrons heavier are left out."], "structure": {"cell": {"a": 9.272, "c": 11.206}, "sites": [["Nb", "6c", 0, 0, 0.1263], ["Nb", "18h", 0.1637, 0.8363, 0.458], ["Nb", "18h", 0.1664, 0.8336, 0.958], ["Rh", "6c", 0, 0, 0.3676]], "relaxed_in": "r²SCAN", "starting_structure": "a calculated one from the Alexandria database"}, "values": {"plasma_frequency_eV": 5.71, "rms_fermi_velocity_1e5_m_per_s": 5.46, "resistivity_times_mean_free_path_1e-16_ohm_m2": 8.94, "lowest_plasma_frequency_eV": 5.62, "highest_plasma_frequency_eV": 5.76, "resistivity_times_mean_free_path_along_best_axis_1e-16_ohm_m2": 8.88, "resistivity_times_mean_free_path_along_worst_axis_1e-16_ohm_m2": 9.08}, "ground_state": {"method": "r²SCAN", "program": "dft", "energy_above_hull_meV_per_atom": 14, "magnetic_order": "none"}, "notes_on_the_results": {"notes": ["The plasma frequency is 5.76 eV in the ab plane and 5.62 along c, with a root mean square of 5.71. On their own k-mesh, these sums have 0.73 states per eV and atom at the Fermi level.", "The resistivity times λ is 8.88 × 10⁻¹⁶ Ω m² in the ab plane and 9.08 along c, with a harmonic mean of 8.94."]}, "run_times": {"this_property": ["r²SCAN single point with band energies, 5 runs (16 atoms, 196 k-points): from 11 s (bands at 38 k-points) to 46 s (bands at 320 k-points) on 16 vCPUs (AMD EPYC), summing to 2.2 min.", "BoltzTraP2, band interpolation and Boltzmann transport, 3 runs (16 atoms, 14 bands): from 7 s (88 irreducible k-points) to 9 s (226 irreducible k-points) on 4 vCPUs (AMD EPYC), summing to 24 s.", "Together these used 37 vCPU-minutes."]}}